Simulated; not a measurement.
{"formula": "C12H24Br2FeN24O6", "space_group": "P-1", "property": "band gap under pressure", "method": {"name": "r²SCAN+rVV10, from cells of slightly less and more volume with the shape and atoms relaxed, at 0 K", "program": "dft", "known_error": "In our tests of r²SCAN on nine mostly stiff crystals without moments, the gap's dE/d ln V was on average 1.0 eV from the measured one and its dE/dP 7 meV per GPa, though a soft crystal's error per GPa can be many times that."}, "notes": ["Its molecules, chains or layers are only weakly bound to one another, so the modulus, and any slope per GPa, is rough."], "caution": "The crystal's structure or ground state is in some doubt; see the notes after the results.", "structure": {"cell": {"a": 7.188, "b": 8.122, "c": 12.306, "alpha": 77.65, "beta": 75.57, "gamma": 88.95}, "sites": [["Fe", "1a", 0, 0, 0], ["C", "2i", 0.0678, 0.9676, 0.6705], ["C", "2i", 0.1343, 0.1638, 0.7538], ["C", "2i", 0.2656, 0.2662, 0.01], ["C", "2i", 0.4689, 0.7864, 0.1089], ["C", "2i", 0.4751, 0.1516, 0.2816], ["C", "2i", 0.4868, 0.6215, 0.655], ["O", "2i", -0.0025, 0.5104, 0.1349], ["O", "2i", 0.0794, 0.4425, 0.3411], ["O", "2i", 0.1481, 0.7951, 0.9971], ["N", "2i", 0.0063, 0.0833, 0.2199], ["N", "2i", 0.0379, 0.0397, 0.8333], ["N", "2i", 0.1589, 0.1228, 0.6501], ["N", "2i", 0.2365, 0.1309, 0.9732], ["N", "2i", 0.2717, 0.2199, 0.5514], ["N", "2i", 0.2959, 0.1409, 0.4729], ["N", "2i", 0.3785, 0.6029, 0.7591], ["N", "2i", 0.4013, 0.7471, 0.7989], ["N", "2i", 0.4174, 0.2247, 0.3743], ["N", "2i", 0.4052, 0.0971, 0.8978], ["N", "2i", 0.4493, 0.54, 0.034], ["N", "2i", 0.4516, 0.322, 0.9598], ["H", "2i", 0.0307, 0.6034, 0.5951], ["H", "2i", 0.0405, 0.4864, 0.2067], ["H", "2i", 0.0645, 0.9009, 0.6039], ["H", "2i", 0.0866, 0.6849, 0.0428], ["H", "2i", 0.1405, 0.5188, 0.8378], ["H", "2i", 0.1329, 0.5332, 0.3668], ["H", "2i", 0.1904, 0.2791, 0.7652], ["H", "2i", 0.1624, 0.3278, 0.0668], ["H", "2i", 0.2356, 0.7806, 0.924], ["H", "2i", 0.3223, 0.7733, 0.1598], ["H", "2i", 0.4245, 0.0274, 0.2811], ["H", "2i", 0.5064, 0.5313, 0.6006], ["Br", "2i", 0.2617, 0.7338, 0.4312]], "relaxed_in": "r²SCAN+rVV10", "starting_structure": "a measured one from the Crystallography Open Database"}, "values": {"gap_slope_with_pressure_meV_per_GPa": -80.8, "gap_slope_with_log_volume_eV": 1.55, "least_direct_gap_slope_with_log_volume_eV": 1.55, "hydrostatic_bulk_modulus_GPa": 19.1}, "ground_state": {"method": "r²SCAN+rVV10", "program": "dft", "energy_above_hull_meV_per_atom": 339, "band_gap_eV": 0.63, "magnetic_order": "none"}, "notes_on_the_results": {"notes": ["With 2% less and more volume (steps of 0.02 in ln V), and the shape and atoms relaxed, the pressure changes by +0.41 and −0.35 GPa, which is a bulk modulus of 19.1 GPa. Each 1% of volume changes a by 0.56%, b by 0.35% and c by 0.16%, and the angles too.", "The r²SCAN+rVV10 gap changes by −32 meV when squeezed and by +30 meV when stretched, so dE/d ln V is 1.55 eV and dE/dP is −80.8 meV per GPa.", "The gap stays direct, so the least direct gap has nearly the same slope.", "The remaining notes are on the crystal's structure and ground state.", "Its volume ends 6% smaller than in the measured structure from which it began. The calculation leaves out thermal and zero-point expansion.", "At its size, the gap in r²SCAN+rVV10 is typically 20 to 40% too narrow, by our tests, and can be under half the real one."]}, "run_times": {"this_property": ["r²SCAN+rVV10 relaxation in a fixed cell, 9 runs (69 atoms, 72 k-points): from 50 s (2 steps) to 6.5 min (10 steps) on 16 vCPUs, summing to 28 min.", "r²SCAN+rVV10 single point with band energies, 3 runs (69 atoms, 36 k-points): from 28 s (bands at 50 k-points) to 37 s (bands at 62 k-points) on 16 vCPUs (AMD EPYC), summing to 96 s.", "Together these used 7.9 vCPU-hours."]}}